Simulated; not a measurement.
{"material": "amorphous SiO₂/largely crystalline HfO₂ with an oxide layer of 75% Mo and 25% Ta", "family": "dipole layers between amorphous silica and largely crystalline hafnia", "design": {"dopant": "Ta", "codopant": "Mo", "share": 75}, "added_cations_1e14_per_cm2": {"Mo": 5.44, "Ta": 1.81}, "method": "Learned potentials made this structure. NEP89 quenched the two films, and PET-MAD relaxed them, and then, with every mass set to 25 u, melted the middle of the stack at 5000 K, held it at 3200 K for 4.5 ps, cooled it to 1400 K in 9 ps and then to 100 K, and relaxed it. r²SCAN at 500 eV (PAW, Γ point, dipole correction) then relaxed it for up to 12 steps, towards 0.12 eV/Å. Atoms tagged 0 stayed where the potentials put them, and those tagged 2 moved as one body. The undoped stacks' and crystalline oxides' values were calculated beforehand in the DFT code, with the same PAW files. A threshold shift is the vacuum step of a blank, which is the same stack with a layer of HfO₂, less this stack's.", "check_against_measurements": "This method missed its check: for six elements, differences between mean shifts were 0.32 V off, where 0.25 was allowed and predicting no change gives 0.44. That supports a large change's direction, and not its size. The other quantities are unchecked. No measured shift was compared for Mo.", "limits": "There is no silicon channel, gate metal or fixed charge, and the layer was put at the interface by hand. The potentials have no explicit long-range electrostatics. PET-MAD's energies favour large dipoles more than r²SCAN's do, so it probably exaggerates differences between layers. The slab's free faces can set its gap. The melt's height is fixed by an assumed volume for each oxide, which the added thickness mostly repeats.", "note": "This is one small glass. Its step scatters from glass to glass by 0.6 to 1.2 V, depending on the layer, so only the mean of many is a prediction. A state's shares are as the DFT code divides it among the atoms, and another division would give other shares.", "zero_of_the_shifts": "The blank only adds HfO₂ to HfO₂, which should shift nothing, yet its vacuum step lies 0.26 ± 0.05 V from that of the stack with no layer, for an unknown cause. So the zero of these shifts is unsure by about that much, and those from the blank were mostly more negative than the measured ones.", "threshold_shift_of_all_cells_V": {"mean": -0.42, "standard_error": 0.08, "cells": 127, "mean_from_the_stack_with_no_layer": -0.156}, "r2SCAN": {"vacuum_step_hafnia_less_silica_eV": 0.608, "slab_gap_eV": 0.749, "highest_filled_state_shares": {"O": 0.95, "Si": 0.0, "Hf": 0.04, "Mo": 0.0, "Ta": 0.0}, "lowest_empty_state_shares": {"O": 0.39, "Si": 0.03, "Hf": 0.0, "Mo": 0.58, "Ta": 0.0}, "threshold_shift_V": -1.974, "largest_force_left_eV_per_angstrom": 0.078, "dopants": {"Mo": {"effective_coordination_number": 4.07, "oxygen_bond_angstrom": 1.805, "share_of_its_oxygens_on_Si": 0.22, "share_of_its_oxygens_on_Hf": 0.41}, "Ta": {"effective_coordination_number": 4.22, "oxygen_bond_angstrom": 1.884, "share_of_its_oxygens_on_Si": 0.12, "share_of_its_oxygens_on_Hf": 0.5}}, "Si_O_Si_bridges": 44, "oxygens_on_one_Si": 8, "O_O_bonds": 0}, "structure_from_the_learned_potentials": {"cell_angstrom": [10.5, 10.5, 31.0], "elements": "O O O O O Si Si O Si Si Si Si O O O O O O Si O O O Si O Si Si O Si Si O O O O O O Si O O O O Si O O O O Si Si Si O O O Si Si Si O O O O O O O Si O O O Si O O Si Si O O Hf O O O Hf Hf O O O O Hf O O Hf O O Hf O Hf O O O Hf O O O O O Hf Hf O O O O O O O Hf O O O O O O O Hf Hf Hf Hf O O O O O Hf O O Hf Hf O O Hf Hf O O Hf Hf O Hf Hf O O O Mo O O O O O O O O O Mo Ta Mo O Mo Ta O O O O O O O O O O Mo O O Mo", "tags": "0001110111010010110000111011001110100011000101001010110000100111100011111221121121211121112222111222211222222112111211222111222222121121121112211111111111111111111111111111111", "positions_angstrom": [[0.65, 7.372, 8.854], [7.923, 1.244, 9.083], [8.606, 9.774, 6.07], [8.589, 1.3, 19.944], [2.137, 0.323, 11.576], [7.54, 7.071, 10.202], [7.054, 9.508, 6.512], [6.205, 7.996, 10.583], [7.97, 2.859, 9.398], [6.231, 4.705, 11.034], [3.577, 5.791, 7.445], [1.69, 9.31, 12.011], [9.646, 9.429, 8.377], [1.666, 3.479, 5.518], [8.895, 7.893, 10.37], [0.365, 2.667, 7.616], [1.097, 2.661, 10.885], [0.058, 4.918, 11.782], [6.63, 6.561, 7.248], [2.725, 1.775, 7.139], [2.504, 6.864, 6.846], [7.392, 6.573, 8.692], [4.417, 3.094, 12.315], [9.087, 10.475, 13.496], [9.105, 1.027, 12.31], [6.426, 0.661, 8.82], [5.633, 0.382, 10.196], [10.238, 3.382, 11.452], [10.016, 9.482, 6.809], [9.395, 3.806, 5.745], [9.184, 3.345, 10.277], [6.86, 7.963, 18.158], [5.756, 9.724, 12.604], [0.58, 0.2, 6.626], [5.255, 7.012, 13.071], [1.262, 1.297, 7.629], [8.175, 3.65, 8.058], [7.003, 2.709, 5.819], [6.606, 3.418, 10.109], [4.977, 5.578, 10.407], [0.353, 3.848, 6.469], [1.536, 0.612, 9.058], [5.041, 6.431, 7.536], [0.954, 9.314, 13.416], [3.737, 4.37, 6.699], [1.341, 5.423, 12.622], [5.783, 1.675, 6.128], [3.136, 2.977, 6.134], [10.05, 0.624, 11.022], [4.432, 2.27, 5.401], [9.122, 7.786, 13.627], [7.929, 3.869, 6.472], [3.451, 4.979, 10.35], [1.093, 1.058, 10.588], [6.676, 9.743, 8.085], [6.801, 7.912, 6.343], [5.627, 1.62, 7.762], [6.175, 0.134, 5.686], [9.667, 5.375, 16.058], [0.434, 5.36, 7.086], [0.163, 8.031, 6.393], [10.216, 8.452, 9.597], [0.738, 8.821, 10.799], [5.691, 4.108, 12.437], [8.235, 6.132, 19.818], [0.928, 6.899, 7.299], [2.892, 5.455, 8.876], [7.207, 5.324, 6.361], [6.03, 0.625, 11.745], [2.143, 3.044, 14.443], [3.701, 3.428, 10.861], [9.594, 2.538, 12.686], [10.326, 2.449, 19.815], [1.602, 0.071, 23.586], [10.346, 8.177, 25.596], [7.718, 3.544, 21.06], [2.884, 4.164, 17.681], [3.349, 1.488, 24.07], [9.512, 4.003, 18.704], [10.296, 1.223, 21.913], [6.851, 0.118, 25.541], [1.974, 5.76, 16.545], [10.347, 6.736, 24.073], [5.281, 1.151, 19.978], [5.192, 8.943, 20.029], [8.767, 5.181, 21.488], [5.098, 7.851, 23.783], [3.452, 1.228, 21.928], [1.65, 10.46, 21.437], [5.317, 3.546, 20.507], [5.099, 9.324, 25.171], [8.61, 5.323, 23.587], [3.348, 0.119, 25.542], [8.595, 7.849, 23.785], [3.432, 2.549, 20.275], [1.616, 1.517, 20.133], [3.343, 9.24, 21.7], [6.845, 8.177, 25.599], [5.098, 2.602, 23.779], [6.85, 5.367, 25.542], [5.099, 4.074, 25.17], [1.578, 5.267, 21.304], [7.054, 5.577, 17.378], [10.351, 5.368, 25.546], [3.349, 5.369, 25.544], [3.349, 8.179, 25.597], [8.61, 0.071, 23.587], [1.601, 5.321, 23.587], [10.351, 0.117, 25.544], [0.153, 8.227, 19.631], [2.041, 4.139, 19.518], [8.599, 2.6, 23.784], [3.344, 6.566, 21.854], [1.873, 9.277, 19.666], [3.74, 2.579, 18.335], [1.598, 7.849, 23.786], [6.837, 6.284, 21.951], [6.811, 7.704, 20.318], [3.347, 6.739, 24.072], [6.846, 6.738, 24.073], [1.599, 9.324, 25.172], [1.603, 6.758, 19.895], [10.441, 9.248, 21.405], [2.383, 0.172, 16.765], [5.103, 0.075, 23.586], [10.35, 2.927, 25.594], [8.599, 9.323, 25.172], [6.847, 2.928, 25.595], [1.601, 2.6, 23.782], [1.601, 4.073, 25.171], [8.642, 10.373, 21.478], [3.351, 2.927, 25.596], [6.885, 1.145, 21.946], [4.946, 5.215, 21.519], [6.848, 1.49, 24.071], [10.352, 6.442, 21.916], [10.452, 3.966, 21.21], [8.602, 4.073, 25.171], [5.176, 10.298, 21.526], [6.938, 9.113, 21.822], [3.409, 7.906, 20.116], [10.35, 1.486, 24.07], [5.1, 5.324, 23.585], [3.215, 4.051, 21.714], [5.398, 7.311, 15.747], [6.786, 2.317, 20.034], [7.447, 5.764, 11.165], [2.56, 5.588, 11.568], [1.32, 4.387, 13.945], [2.271, 3.089, 16.054], [10.312, 0.176, 15.762], [0.489, 8.049, 15.668], [7.52, 0.168, 17.704], [1.361, 1.666, 14.35], [0.46, 2.006, 17.801], [1.125, 1.192, 16.334], [0.688, 6.222, 15.397], [9.823, 9.037, 14.512], [9.77, 7.15, 18.076], [4.993, 8.204, 11.959], [8.811, 5.525, 17.902], [3.498, 3.244, 13.601], [8.517, 8.844, 15.922], [3.175, 8.501, 11.892], [4.538, 5.15, 17.33], [7.543, 1.106, 11.847], [8.482, 8.882, 19.854], [1.184, 6.716, 13.513], [4.001, 7.699, 18.036], [5.118, 6.416, 19.942], [4.957, 1.594, 12.383], [5.372, 6.781, 17.337], [10.039, 9.678, 18.195], [6.935, 2.793, 18.442], [8.35, 9.218, 17.747]]}, "structure_after_r2SCAN": {"cell_angstrom": [10.5, 10.5, 31.0], "elements": "O O O O O Si Si O Si Si Si Si O O O O O O Si O O O Si O Si Si O Si Si O O O O O O Si O O O O Si O O O O Si Si Si O O O Si Si Si O O O O O O O Si O O O Si O O Si Si O O Hf O O O Hf Hf O O O O Hf O O Hf O O Hf O Hf O O O Hf O O O O O Hf Hf O O O O O O O Hf O O O O O O O Hf Hf Hf Hf O O O O O Hf O O Hf Hf O O Hf Hf O O Hf Hf O Hf Hf O O O Mo O O O O O O O O O Mo Ta Mo O Mo Ta O O O O O O O O O O Mo O O Mo", "tags": "0001110111010010110000111011001110100011000101001010110000100111100011111221121121211121112222111222211222222112111211222111222222121121121112211111111111111111111111111111111", "positions_angstrom": [[0.65, 7.372, 8.854], [7.923, 1.244, 9.083], [8.606, 9.774, 6.07], [9.288, 1.749, 20.018], [2.26, 0.382, 11.482], [7.569, 7.105, 10.195], [7.054, 9.508, 6.512], [6.233, 8.017, 10.613], [8.022, 2.858, 9.411], [6.308, 4.737, 10.999], [3.577, 5.791, 7.445], [1.789, 9.396, 11.982], [9.646, 9.429, 8.377], [1.666, 3.479, 5.518], [8.915, 7.943, 10.368], [0.365, 2.667, 7.616], [1.162, 2.723, 10.823], [0.171, 4.986, 11.764], [6.63, 6.561, 7.248], [2.725, 1.775, 7.139], [2.504, 6.864, 6.846], [7.392, 6.573, 8.692], [4.527, 3.186, 12.344], [9.175, 10.598, 13.554], [9.194, 1.114, 12.352], [6.426, 0.661, 8.82], [5.691, 0.406, 10.235], [10.324, 3.457, 11.429], [10.016, 9.482, 6.809], [9.395, 3.806, 5.745], [9.249, 3.378, 10.257], [7.551, 8.389, 18.279], [5.883, 9.816, 12.657], [0.58, 0.2, 6.626], [5.306, 7.13, 13.152], [1.262, 1.297, 7.629], [8.175, 3.65, 8.058], [7.003, 2.709, 5.819], [6.66, 3.426, 10.103], [5.054, 5.584, 10.34], [0.353, 3.848, 6.469], [1.536, 0.612, 9.058], [5.041, 6.431, 7.536], [1.132, 9.549, 13.392], [3.737, 4.37, 6.699], [1.436, 5.56, 12.598], [5.783, 1.675, 6.128], [3.136, 2.977, 6.134], [10.124, 0.679, 11.054], [4.432, 2.27, 5.401], [9.414, 7.928, 13.755], [7.929, 3.869, 6.472], [3.518, 5.009, 10.343], [1.149, 1.114, 10.584], [6.676, 9.743, 8.085], [6.801, 7.912, 6.343], [5.627, 1.62, 7.762], [6.175, 0.134, 5.686], [10.075, 5.717, 16.136], [0.434, 5.36, 7.086], [0.163, 8.031, 6.393], [10.257, 8.482, 9.615], [0.806, 8.856, 10.791], [5.813, 4.18, 12.419], [8.921, 6.585, 19.915], [0.928, 6.899, 7.299], [2.892, 5.455, 8.876], [7.207, 5.324, 6.361], [6.121, 0.715, 11.776], [2.344, 3.303, 14.522], [3.775, 3.478, 10.895], [9.698, 2.632, 12.676], [11.069, 2.866, 19.948], [2.33, 0.514, 23.622], [11.074, 8.619, 25.632], [8.381, 4.012, 21.129], [3.323, 4.513, 17.665], [4.077, 1.931, 24.106], [10.209, 4.452, 18.829], [11.025, 1.678, 21.925], [7.578, 0.561, 25.577], [2.451, 6.023, 16.335], [11.075, 7.179, 24.109], [5.994, 1.596, 19.974], [5.892, 9.382, 20.118], [9.472, 5.608, 21.56], [5.826, 8.294, 23.819], [4.181, 1.677, 21.937], [2.362, 10.864, 21.478], [6.012, 3.981, 20.489], [5.826, 9.767, 25.207], [9.337, 5.765, 23.623], [4.076, 0.562, 25.578], [9.323, 8.291, 23.821], [4.147, 2.96, 20.247], [2.347, 1.886, 20.137], [4.046, 9.676, 21.758], [7.572, 8.62, 25.635], [5.826, 3.045, 23.815], [7.578, 5.81, 25.578], [5.827, 4.517, 25.206], [2.275, 5.678, 21.339], [7.578, 5.94, 17.627], [11.079, 5.81, 25.582], [4.077, 5.812, 25.58], [4.077, 8.621, 25.633], [9.338, 0.514, 23.623], [2.329, 5.764, 23.623], [11.079, 0.559, 25.58], [0.837, 8.548, 19.758], [2.548, 4.449, 19.516], [9.327, 3.042, 23.82], [4.069, 6.982, 21.895], [2.533, 9.633, 19.75], [4.365, 3.041, 18.271], [2.326, 8.292, 23.822], [7.535, 6.724, 22.004], [7.496, 8.148, 20.413], [4.075, 7.182, 24.108], [7.574, 7.181, 24.109], [2.327, 9.767, 25.208], [2.352, 7.114, 19.898], [11.13, 9.689, 21.468], [2.685, 0.416, 16.735], [5.831, 0.518, 23.622], [11.078, 3.37, 25.63], [9.327, 9.766, 25.208], [7.575, 3.371, 25.631], [2.329, 3.042, 23.818], [2.329, 4.516, 25.207], [9.346, 10.809, 21.532], [4.079, 3.37, 25.632], [7.586, 1.605, 21.966], [5.663, 5.632, 21.547], [7.576, 1.932, 24.107], [11.071, 6.92, 21.893], [11.144, 4.394, 21.342], [9.33, 4.516, 25.207], [5.875, 10.766, 21.57], [7.65, 9.572, 21.893], [4.117, 8.338, 20.174], [11.078, 1.929, 24.106], [5.828, 5.767, 23.621], [3.912, 4.477, 21.651], [6.128, 7.613, 15.851], [7.504, 2.753, 20.078], [7.525, 5.791, 11.138], [2.658, 5.676, 11.534], [1.493, 4.602, 13.959], [2.561, 3.354, 16.113], [10.568, 0.438, 15.798], [0.908, 8.353, 15.628], [8.234, 0.572, 17.762], [1.568, 1.931, 14.413], [0.875, 2.266, 17.886], [1.404, 1.432, 16.389], [1.045, 6.521, 15.356], [10.049, 9.242, 14.609], [10.46, 7.467, 18.15], [5.086, 8.316, 12.025], [9.396, 5.908, 18.05], [3.68, 3.458, 13.643], [8.906, 9.033, 16.041], [3.292, 8.584, 11.829], [4.926, 5.637, 17.403], [7.633, 1.204, 11.85], [9.174, 9.304, 19.932], [1.326, 6.921, 13.385], [4.718, 8.218, 18.114], [5.83, 6.837, 19.97], [5.036, 1.674, 12.405], [5.978, 7.126, 17.452], [10.731, 9.968, 18.267], [7.702, 3.221, 18.485], [9.006, 9.597, 17.872]]}, "run_times": ["melt and quench of 2 cells with the learned potential PET-MAD, 64 runs (175 atoms): 2,414 to 6,155 s each on 4 vCPUs (AMD EPYC, Intel Xeon).", "r²SCAN relaxation, 128 runs (175 atoms): 132 to 1,248 s each on 16 vCPUs (AMD EPYC, Intel Xeon).", "HSE06 single point, 4 runs (175 atoms): 655 to 1,782 s each on 16 vCPUs (AMD EPYC, Intel Xeon)."]}